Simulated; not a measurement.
{"formula": "Ag2Al2Te3S", "space_group": "C2", "property": "point defect", "of": {"defect": "S vacancy"}, "method": {"name": "r²SCAN+rVV10 supercell at one k-point, searched from several starting structures in PBEsol, corrected for its size, and set against HSE06's band edges", "program": "VASP 6.6.1, with our DFT code for the band edges and the permittivity, and pydefect 0.10.1 for the correction", "known_error": "Seven anion vacancies' levels were 0.6 eV from measured ones on average; formation energies were 0.5 eV off for Schottky and Frenkel pairs, nearly all in halides, and a like calculation of neutral oxygen vacancies was 0.8 eV off."}, "notes": ["Charges from +2 to −2 were calculated, in a supercell of 48 atoms whose images lie 11.5 Å apart. There, at one mean-value k-point, away from Γ, VASP relaxed 13 defect structures with PBEsol, and then, with r²SCAN+rVV10, the best at each charge that the defect held. A relaxation stops, often at its first step in the second functional, once it is predicted to gain under 4 meV more in the first or 8 meV in the second, and that gain is counted. One that runs out of steps may have up to 50 meV left. The size correction (after Kumagai and Oba) uses a static permittivity of 8.9 to 9.5 by axis.", "The remaining notes are on the crystal's structure and ground state.", "r²SCAN+rVV10 puts Cu's and Ag's filled d levels too high, so such a compound's gap is typically 0.6 to 1.1 eV too narrow, and can close."], "caution": "Some of these results are doubtful; see the notes after them.", "structure": {"cell": {"a": 12.931, "b": 6.252, "c": 6.12, "beta": 116.75}, "sites": [["Ag", "4c", 0.1121, 0, 0.8313], ["Al", "4c", 0.1183, 0.4647, 0.3849], ["Te", "2a", 0, 0.7032, 0], ["Te", "4c", 0.2476, 0.2207, 0.2635], ["S", "2b", 0, 0.2751, 0.5]], "relaxed_in": "r²SCAN+rVV10", "starting_structure": "a calculated one, made by putting other elements into a structure from the Materials Project or the Crystallography Open Database and relaxing it with the learned potential PET-OMat"}, "values": {"host_band_gap_eV": 2.15, "stable_charges": [2, 0, -1, -2], "transition_levels": [{"charges": "+2/0", "above_valence_band_eV": 0.18, "below_conduction_band_eV": 1.97}, {"charges": "0/-1", "above_valence_band_eV": 1.62, "below_conduction_band_eV": 0.54}, {"charges": "-1/-2", "above_valence_band_eV": 2.03, "below_conduction_band_eV": 0.12}], "formation_energy_with_fermi_level_at_valence_band_top_eV": {"+2": 1.15, "0": 1.51, "-1": 3.13, "-2": 5.17}, "formation_energy_with_fermi_level_in_mid_gap_eV": 1.51, "growth_for_these_energies": {"favours_the_defect": "most", "chemical_potentials_from_elements_at_0_K_eV": {"S": -1.36}, "in_equilibrium_with": ["the phases into which the crystal would decompose, in its place", "elemental Ag", "solid Ag₂Te from the Materials Project", "solid Al₂S₃ from the Materials Project", "solid AgAlTe₂ from the Materials Project"]}, "opposite_growth": {"chemical_potentials_from_elements_at_0_K_eV": {"S": -1.12}, "in_equilibrium_with": ["the phases into which the crystal would decompose, in its place", "elemental Te", "solid Ag₂Te from the Materials Project", "solid Al₂S₃ from the Materials Project", "solid AgAlTe₂ from the Materials Project"], "adds_to_formation_energy_eV": 0.24}, "unpaired_electrons": {"+2": 0, "0": 0, "-1": 1, "-2": 0}, "capture_of_a_carrier": {"charge_before": -1, "captures": "hole", "zero_phonon_line_eV": 1.62, "relaxation_energy_eV": 0.21, "mean_phonon_energy_meV": 19, "huang_rhys_factor": 11.2, "classical_barrier_to_nonradiative_capture_eV": 2.36, "emission_peak_if_radiative_eV": 1.41, "emission_width_at_300_K_eV": 0.25}}, "ground_state": {"method": "r²SCAN+rVV10", "program": "our DFT code", "energy_above_hull_meV_per_atom": 37, "magnetic_order": "none"}, "notes_on_the_results": {"notes": ["Aligned by the mean electrostatic potential, HSE06's valence-band top lies 0.35 eV below r²SCAN+rVV10's, and its conduction-band bottom 0.12 eV above r²SCAN+rVV10's, whose gap is 1.69 eV with the supercell's settings. These values leave out spin–orbit coupling, which narrows the ground state's gap by 0.09 eV. Unless it is said below, a deep level stays put while those edges move, so its depth changes by that edge's shift.", "The level (+2/0) takes more than one electron at once (negative U), and there the charge +1 lies 1.15 eV higher.", "At a charge of +2, one Al atom nearby moves 1.2 Å away from the site, and then has 3 Te at 2.52 to 2.57 Å and 1 Ag at 2.79 Å, while one other Al atom moves 1.2 Å away from the site. At a charge of 0, one Ag atom nearby moves 1.1 Å towards the site, and then has 1 Ag at 2.70 Å, 2 Al at 2.79 to 2.91 Å and 2 Te at 2.92 to 3.04 Å, while one other Ag atom moves 1.1 Å towards the site. At a charge of −1, with one unpaired electron and 71% of the atoms' spin on two Al, two Te and two Ag, one Ag atom nearby moves 1.2 Å towards the site, and then has 1 Ag at 2.68 Å, 2 Al at 2.69 to 2.85 Å and 2 Te at 2.91 to 3.15 Å, while one other Ag atom moves 1.1 Å towards the site. At a charge of −2, one Ag atom nearby moves 1.2 Å towards the site, and then has 1 Ag at 2.66 Å, 2 Al at 2.67 to 2.75 Å and 1 Te at 2.90 Å, while one other Ag atom moves 1.2 Å towards the site.", "These energies put the crystal 37 meV per atom above its competing phases of other formulas, so it is taken as level with them, which narrows the chemical potentials' range or fixes them.", "At a charge of −1 the defect can capture a hole from the valence-band top, which frees 1.62 eV. The atoms then move, by 5.6 amu^½ Å in mass-weighted distance, and give 0.21 eV to phonons, so the emission peaks at 1.41 eV. Of that relaxation, 0.05 eV is the correction for the cell's size, mostly for the ions' polarisation beyond it. The motion and its forces are only those within the cell. By the forces that set off that motion, the phonons' mean energy is 19 meV, and so the Huang–Rhys factor is 11. That makes the band 0.15 eV wide at half its height in the cold, and 0.25 eV at 300 K. The two states' parabolas cross 2.4 eV up, which is the classical barrier to capture without light. Any error in HSE06's gap passes into these energies. Stiff modes rule the phonons' mean energy, so the Huang–Rhys factor is a lower bound. In our tests in GaN, this method's emission peaks were 0.15 to 0.9 eV too low.", "That near the valence-band top, and at so high a charge, (+2/0) may not lie in the gap at all, given the error of the correction for the cell's size. That near the conduction-band bottom, and at so high a charge, (−1/−2) may not lie in the gap at all, given the error of the correction for the cell's size.", "With the Fermi level at the valence-band top, the formation energy is 2.49 eV at a charge of +1. By these runs that charge is never stable.", "The level (+2/0) lies inside r²SCAN's own valence band, and would leave the gap if it moved with that edge to HSE06's. Only the nearest neighbours are listed, so longer bonds may be left out."]}, "run_times": {"this_property": ["Our DFT code, r²SCAN single point, 2 runs (8 atoms): 8 s (48 k-points) and 11 s (180 k-points) on 4 vCPUs.", "Our DFT code, r²SCAN single point with band energies, 3 runs (8 atoms): from 8 s (48 k-points, bands at 5 k-points) to 20 s (48 k-points, bands at 106 k-points) on 4 vCPUs, summing to 36 s.", "Our DFT code, HSE06 single point with band energies (8 atoms, 50 k-points, bands at 4 k-points): 2.2 min on 16 vCPUs (AMD EPYC).", "Our DFT code, r²SCAN DFPT Γ-point phonons, permittivity and Born charges with their ground state (8 atoms, 72 k-points, further k-points of its own for the field's response): 76 s on 16 vCPUs (Intel Xeon).", "pydefect, finite-size charge corrections, 15 runs: 1 to 3 s each on 4 vCPUs, summing to 30 s.", "Its runs, timed or not, include those on the perfect crystal, and any on an element, but not those behind its hull of competing phases."]}}